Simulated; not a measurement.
{"formula": "C13H19NO7", "space_group": "P2_1", "property": "spin–orbit splittings at the band edges", "method": {"name": "r²SCAN with spin–orbit coupling", "program": "dft", "known_error": "In our tests on 11 semiconductors with no atom heavier than tellurium, r²SCAN's split-off energies were typically 5% under the measured ones (in Carrier and Wei, arXiv:cond-mat/0403409), while its gaps are usually too narrow, and its spin splittings have had only one test against measurement (Sakano et al., arXiv:1205.3005)."}, "notes": ["The bands, and so the gap, were made self-consistent with spin–orbit coupling, with no atom moved.", "Coordinates of k are in the reciprocal axes of the conventional cell.", "The remaining notes are on the crystal's structure and ground state.", "In a crystal of molecules, the gap in r²SCAN+rVV10 was typically 35 to 45% narrower than by G₀W₀ in our tests."], "values": {"r²SCAN_gap_without_the_coupling_eV": 3.84, "r²SCAN_gap_with_the_coupling_eV": 3.84, "valence_top_at": "zone-boundary point k = (0.5, 0, 0)", "conduction_bottom_at": "near k = (0.33, 0, 0.33)", "valence_spin_splitting_meV": 0, "valence_spin_splitting_coefficient_α_eV_Å": "under 0.05", "conduction_spin_splitting_meV": 0, "conduction_spin_splitting_coefficient_α_eV_Å": "under 0.05"}, "structure": {"cell": {"a": 8.133, "b": 7.771, "c": 10.997, "beta": 107.56}, "sites": [["C", "2a", 0.005, 0, 0.058], ["C", "2a", 0.0259, 0.9239, 0.8516], ["C", "2a", 0.0728, 0.2535, 0.5046], ["C", "2a", 0.0633, 0.7482, 0.4281], ["C", "2a", 0.116, 0.9583, 0.9821], ["C", "2a", 0.1385, 0.8956, 0.2642], ["C", "2a", 0.1497, 0.4296, 0.1921], ["C", "2a", 0.1719, 0.5066, 0.9893], ["C", "2a", 0.2436, 0.7692, 0.5216], ["C", "2a", 0.2852, 0.5498, 0.9097], ["C", "2a", 0.3203, 0.9283, 0.3495], ["C", "2a", 0.374, 0.7853, 0.4484], ["C", "2a", 0.4353, 0.4862, 0.1724], ["H", "2a", 0.0517, 0.1488, 0.4357], ["H", "2a", 0.0634, 0.3772, 0.455], ["H", "2a", 0.0565, 0.6252, 0.3774], ["H", "2a", 0.0981, 0.8875, 0.7874], ["H", "2a", 0.1314, 0.7778, 0.2071], ["H", "2a", 0.2222, 0.399, 0.2895], ["H", "2a", 0.2082, 0.574, 0.8119], ["H", "2a", 0.264, 0.3331, 0.6473], ["H", "2a", 0.2475, 0.889, 0.5762], ["H", "2a", 0.3191, 0.0505, 0.3993], ["H", "2a", 0.3621, 0.664, 0.9475], ["H", "2a", 0.3753, 0.4451, 0.9105], ["H", "2a", 0.3787, 0.6624, 0.3997], ["H", "2a", 0.3722, 0.9572, 0.1851], ["H", "2a", 0.3776, 0.2928, 0.5081], ["H", "2a", 0.3964, 0.6032, 0.6422], ["H", "2a", 0.4694, 0.433, 0.2682], ["H", "2a", 0.4732, 0.6215, 0.1775], ["H", "2a", 0.5019, 0.4167, 0.1153], ["O", "2a", 0.0235, 0.8848, 0.3376], ["O", "2a", 0.0846, 0.0385, 0.1838], ["O", "2a", 0.2415, 0.2332, 0.5919], ["O", "2a", 0.2781, 0.9505, 0.0294], ["O", "2a", 0.2733, 0.6244, 0.6031], ["O", "2a", 0.4379, 0.9395, 0.2773], ["O", "2a", 0.4624, 0.3193, 0.4631], ["N", "2a", 0.2477, 0.4714, 0.1161]], "relaxed_in": "r²SCAN+rVV10", "starting_structure": "a measured one from the Crystallography Open Database"}, "ground_state": {"method": "r²SCAN+rVV10", "program": "dft", "energy_above_hull_meV_per_atom": 214, "magnetic_order": "none"}, "notes_on_the_results": {"notes": ["Without the coupling, neither edge is a threefold level that lies clear of the other bands, so no split-off energy is given.", "Spins at the valence edge: the band's two branches lie within 1 meV of each other. Near the zone-boundary point k = (0.5, 0, 0) they have no splitting that is linear in k, or one with a coefficient under 0.05 eV Å.", "Spins at the conduction edge: the band's two branches lie within 1 meV of each other. Near the zone-boundary point k = (0.5, 0, −0.5) they have no splitting that is linear in k, or one with a coefficient under 0.05 eV Å.", "The remaining notes are on the crystal's structure and ground state.", "Its volume ends 6% smaller than in the measured structure from which it began. The calculation leaves out thermal and zero-point expansion."]}, "run_times": {"this_property": ["r²SCAN single point, 2 runs (80 atoms): 24 s (18 k-points) and 49 s (60 k-points) on 16 vCPUs (Intel Xeon).", "r²SCAN single point with band energies, 2 runs (80 atoms, 18 k-points): 51 s (bands at 44 k-points) and 77 s (bands at 34 k-points) on 16 vCPUs (Intel Xeon).", "r²SCAN+SOC single point with band energies (80 atoms, 18 k-points, with a search for the band edges over many further k-points): 6.0 min on 16 vCPUs (Intel Xeon).", "Together these used 2.5 vCPU-hours."]}}